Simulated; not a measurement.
{"formula": "SrNiSnGe2", "space_group": "I4mm", "property": "relaxed structure and formation energy", "method": {"name": "r²SCAN", "program": "dft", "known_error": "On alloys and other crystals with few anions or none in our tests, it missed measured formation enthalpies by 0.05 eV per atom and volumes by 1.5% on average. Its competing phases and elements may have used any of our builds. Put on one zero, their energies agreed within 0.13 meV per atom in nine of ten, but about one magnetic run in fifty ended in another state."}, "notes": ["A learned potential took the relaxation's first steps, and DFT finished it. No distortion of lower symmetry was looked for, except any that an order of spins or orbitals brings, so the crystal may be unstable against one.", "The values with spin–orbit coupling rest on a further run, with no atom moved. All the others leave it out.", "The hull is built from a list of measured and predicted phases of these elements, in the same method. Most of those were relaxed by a learned potential and then loosely by DFT, which in a few left the potential's cell as it was.", "In our tests the cohesive energies of 22 transition metals missed by 0.4 eV per atom on average, and a compound carries its elements' errors in proportion.", "The states at the Fermi level are averaged over about 0.1 eV.", "Our list of phases has no other structure of this formula, so none was compared.", "r²SCAN puts grey tin, the reference for Sn, about 0.1 eV per atom too far below white tin, the metal (against the real difference in Mehl et al., arXiv:2010.07168). So a metal's formation energy can be about 0.1 eV too high for each Sn atom, as our fit to measured intermetallics also finds, with a wide scatter. That changes its energy above the hull only where elemental Sn is a competing phase."], "structure": {"cell": {"a": 4.511, "c": 10.27}, "sites": [["Sr", "2a", 0, 0, 0], ["Ni", "2a", 0, 0, 0.3419], ["Sn", "2a", 0, 0, 0.5889], ["Ge", "4b", 0, 0.5, 0.2576]], "relaxed_in": "r²SCAN", "before_relaxation": {"source": "a calculated one from the Open Quantum Materials Database", "space_group": "I4mm", "cell": {"a": 4.559, "c": 10.343}, "sites": [["Sr", "2a", 0, 0, 0], ["Ni", "2a", 0, 0, 0.3446], ["Sn", "2a", 0, 0, 0.5911], ["Ge", "4b", 0, 0.5, 0.2592]]}}, "values": {"formation_energy_eV_per_atom": -0.414, "energy_above_hull_meV_per_atom": 51, "cohesive_energy_eV_per_atom": 3.91, "band_gap_eV": 0.0, "states_at_fermi_level_per_eV_per_atom": 0.38, "unenhanced_sommerfeld_coefficient_mJ_per_K2_per_mol_of_atoms": 0.89, "density_g_per_cm3": 6.52, "volume_Å3_per_atom": 20.9, "magnetic_order": "none", "formation_energy_with_spin_orbit_eV_per_atom": -0.415, "band_gap_with_spin_orbit_eV": 0.0, "states_at_fermi_level_with_spin_orbit_per_eV_per_atom": 0.37, "dimensions_of_bonding": 3, "is_polar": true, "nearest_neighbours_Å": {"Ni–Ge": 2.42, "Ni–Sn": 2.54, "Sr–Sn": 3.32}, "neighbours": {"Sr": "4 Sn at 3.32 Å, 8 Ge (4 at 3.36 and 4 at 3.48 Å) and 5 Ni (1 at 3.51 and 4 at 3.58 Å)", "Ni": "4 Ge at 2.42 Å, 1 Sn at 2.54 Å and 5 Sr (1 at 3.51 and 4 at 3.58 Å)", "Sn": "1 Ni at 2.54 Å, 4 Ge at 2.84 Å and 4 Sr at 3.32 Å", "Ge": "2 Ni at 2.42 Å (138° apart), 2 Sn at 2.84 Å, 4 Ge at 3.19 Å and 4 Sr (2 at 3.36 and 2 at 3.48 Å)"}, "lowest_mixture_of_other_formulas": [{"formula": "SrNiGe3", "space_group": "I4mm", "share_of_atoms": 0.5, "formation_energy_eV_per_atom": -0.462, "structure_is_by_analogy": true}, {"formula": "SrSn2", "space_group": "P6_3mc", "share_of_atoms": 0.3, "formation_energy_eV_per_atom": -0.604, "structure_is_by_analogy": true}, {"formula": "NiGe", "space_group": "Pnma", "share_of_atoms": 0.2, "formation_energy_eV_per_atom": -0.263, "structure_is_from": "the Materials Project"}], "energy_above_that_mixture_meV_per_atom": 51}, "notes_on_the_results": {"notes": ["The formation energy is relative to fcc Sr (ferromagnetic in r²SCAN, unlike the real metal; the moments lower that metal by about 8 meV per Sr atom), ferromagnetic fcc Ni, grey Sn and diamond Ge.", "No lower state came from starting with parallel or opposed spins."]}, "run_times": {"relaxation_and_ground_state": ["The learned potential PET-OMat, first guess at the structure, which DFT may not use (5 atoms): 10 s on 4 vCPUs (AMD EPYC).", "r²SCAN single point, 11 runs: from 8 s (5 atoms, 400 k-points, light settings) to 27 s (10 atoms, 216 k-points, spin-polarised, light settings) on 4 vCPUs (AMD EPYC), summing to 2.4 min.", "r²SCAN single point (10 atoms, 256 k-points, spin-polarised, light settings): 14 s on 16 vCPUs (AMD EPYC).", "r²SCAN relaxation (5 atoms, 400 k-points, 5 steps): 17 s on 4 vCPUs (AMD EPYC).", "r²SCAN single point with band energies (5 atoms, 432 k-points, bands at 199 k-points): 24 s on 4 vCPUs (AMD EPYC).", "r²SCAN single point with density of states (5 atoms, 243 k-points, 1,944-point k-mesh for the density of states): 20 s on 4 vCPUs (AMD EPYC).", "r²SCAN+SOC single point with density of states (5 atoms, 243 k-points, 1,944-point k-mesh for the density of states): 17 s on 16 vCPUs (AMD EPYC).", "Together these used 23 vCPU-minutes."]}}